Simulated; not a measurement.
{"formula": "BaCa5Au6", "space_group": "P2/m", "property": "Mössbauer parameters", "of": {"nucleus": "197Au"}, "method": {"name": "r²SCAN", "program": "dft", "known_error": "Those of linear gold(I) were 11 to 38% too small, and those of square-planar gold(III) up to 1.9 mm/s off, most of all where the measured one is near zero."}, "notes": ["Spin–orbit coupling is left out, which can move the gradients at and beside Au. In our tests it moved some heavy elements' by next to nothing, and Bi's in Bi₂Se₃ by over half.", "Where the asymmetry is near 1, the signs and Vzz's axis say little.", "The line was fitted to shifts from −1.47 to +2.45 mm/s, so one outside that range may be further off."], "caution": "Some of these results are doubtful; see the notes after them.", "structure": {"cell": {"a": 5.205, "b": 7.324, "c": 8.225, "beta": 108.1}, "sites": [["Ba", "1a", 0, 0, 0], ["Ca", "1b", 0, 0.5, 0], ["Ca", "2m", 0.3303, 0, 0.6605], ["Ca", "2n", 0.3334, 0.5, 0.6666], ["Au", "2j", 0.5, 0.2754, 0], ["Au", "4o", 0.1736, 0.2617, 0.3482]], "relaxed_in": "r²SCAN", "starting_structure": "a calculated one from the Alexandria database"}, "values": {"sites": {"Au1": {"isomer_shift_mm_per_s": null, "quadrupole_splitting_mm_per_s": 1.12, "Vzz_1e21_V_per_m2": 9.57, "asymmetry": 0.81, "Vzz_axis": "along a"}, "Au2": {"isomer_shift_mm_per_s": null, "quadrupole_splitting_mm_per_s": 1.03, "Vzz_1e21_V_per_m2": 9.66, "asymmetry": 0.16, "Vzz_axis": "along its bonds to Ba and Ca"}}}, "ground_state": {"method": "r²SCAN", "program": "dft", "energy_above_hull_meV_per_atom": 61, "magnetic_order": "none"}, "notes_on_the_results": {"notes": ["The parameters are for atoms at rest. Velocities are for the γ ray of 77.3 keV. The splitting has the sign of eQVzz, for the ground level's tabulated quadrupole moment Q of +547 mb (Stone, IAEA, INDC(NDS)-0833, 2021). A site's number counts its element's sites in the structure's order.", "At Au1 the isomer shift comes out as +7.00 mm/s.", "At Au1, a coarser mesh of k-points changes the quadrupole splitting by 0.06 mm/s.", "At Au2 the isomer shift comes out as +6.53 mm/s.", "At Au2, a coarser mesh of k-points changes the quadrupole splitting by 0.06 mm/s.", "By Löwdin's projections in the DFT code, Au1's d orbitals hold 9.71 electrons, and dxy + dx²−y² − (dxz + dyz)/2 − dz² is +0.01, with z along the axis of Vzz; Au2's d orbitals hold 9.71 electrons, and dxy + dx²−y² − (dxz + dyz)/2 − dz² is 0.00, with z along the axis of Vzz. These counts move charge from anions to cations, so they compare only between sites with like neighbours, and to about 0.03 electron. A positive imbalance makes Vzz more positive, but uneven p orbitals, which aren't counted, often outweigh it.", "The isomer shift is against a source in Pt, from the density at the nucleus by a straight line that is fitted to the measured shifts of 12 sites. It misses those by nearly a fifth of their range, so the shift isn't given as a value.", "The remaining notes are on the crystal's structure and ground state.", "The crystal's structure is within 0.1 Å of space group Cmmm."]}, "run_times": {"this_property": ["r²SCAN single point with electric field gradients (12 atoms, 576 k-points): 3.5 min on 4 vCPUs (Intel Xeon).", "r²SCAN single point with electric field gradients on a coarser k-mesh as a check (12 atoms, 320 k-points): 58 s on 4 vCPUs (Intel Xeon).", "r²SCAN single point (12 atoms, 320 k-points): 29 s on 16 vCPUs (AMD EPYC).", "Together these used 26 vCPU-minutes."]}}